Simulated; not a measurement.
{"formula": "Ba3La3YTe8", "space_group": "R-3m", "property": "band gap", "method": {"name": "HSE06, without phonons or spin–orbit coupling, but for the values that name the coupling", "program": "dft", "known_error": "In our tests HSE06 closed several narrow gaps, of up to 0.3 eV, and an optical one of 0.75 eV. A zero can also be false where the real crystal has a lower symmetry."}, "notes": ["The calculation keeps the crystal's symmetry, so it could miss a gap that needs orbitals or charges to order, or atoms to pair."], "values": {"band_gap_eV": 0.0, "band_gap_with_spin_orbit_eV": 0.0}, "structure": {"cell": {"a": 9.25, "c": 23.929}, "sites": [["Ba", "9d", 0.5, 0, 0.5], ["La", "9e", 0.5, 0, 0], ["Y", "3a", 0, 0, 0], ["Te", "6c", 0, 0, 0.2563], ["Te", "18h", 0.1622, 0.8378, 0.074]], "relaxed_in": "r²SCAN+rVV10", "starting_structure": "a calculated one from the Alexandria database"}, "ground_state": {"method": "r²SCAN+rVV10", "program": "dft", "energy_above_hull_meV_per_atom": 41, "band_gap_eV": 0.0, "band_gap_with_spin_orbit_eV": 0.0, "magnetic_order": "none"}, "notes_on_the_results": {"notes": ["When HSE06 is made self-consistent with spin–orbit coupling, there is still no gap.", "The remaining notes are on the crystal's structure and ground state.", "The ground state's Fermi level lies about 0.7 eV above a gap of about 1.3 eV, with 2 electrons between them for every 15 atoms."]}, "run_times": {"this_property": ["HSE06 single point with band energies (15 atoms, 3×3×3 k-mesh, bands at 4 k-points): 72 s on 16 vCPUs (Intel Xeon).", "r²SCAN+SOC single point with band energies (15 atoms, 4×4×4 k-mesh, with a search for the band edges over many further k-points): 3.0 min on 16 vCPUs (Intel Xeon).", "HSE06+SOC single point with band energies (15 atoms, 3×3×3 k-mesh, bands at 3 k-points): 28 min on 8 vCPUs (Intel Xeon).", "r²SCAN single point (15 atoms, 16 k-points): 11 s on 4 vCPUs (Intel Xeon).", "r²SCAN single point (15 atoms, 196 k-points): 9 s on 16 vCPUs (AMD EPYC).", "r²SCAN single point with band energies (15 atoms, 108 k-points, bands at 60 k-points): 13 s on 16 vCPUs (AMD EPYC).", "Together these used 5.0 vCPU-hours."]}}